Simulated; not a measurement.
{"title": "Diffusion of Sc through RuAl, by Ru vacancies", "series": ["Guests in RuAl, on the Ru site", "Sc in intermetallic compounds, on a host atom's site"], "method": "Plane-wave PAW DFT in our DFT code, in a neutral periodic cell of the ideal crystal, of fixed size, at 0 K, with no zero-point energy or spin–orbit coupling. The learned potential PET-MAD-S 1.6 proposed starting structures, and gives none of the values. r²SCAN relaxed them with quicker settings: a 2×2×2 k-mesh, a smearing of 0.2 eV, coarser grids, larger cores for a host's late metals, and plane waves that fade out around 390 eV. r²SCAN's energies are single points at those structures, on a 5×5×5 mesh (interpolated from a coarser one) with that cutoff at 450 eV and a search for lower electronic and magnetic states, and are extrapolated from a smearing of 0.1 eV to none. PBEsol, RPBE and optB86b-vdW gave single points on the coarse mesh, with spin only where r²SCAN has moments and with those structures stretched to each one's own lattice, and take r²SCAN's correction for the mesh.", "search": "The potential found 6 forms and tried 37 paths between them. r²SCAN then made 7 relaxations, screened the saddles that could matter by single points, and made 2 climbing-image elastic bands, from bent starts. No saddle's vibrations were calculated. The search allows one vacancy, within 5.4 Å of the guest, and at most one host atom on a wrong site, so it leaves out clusters of vacancies. This is diffusion through the perfect lattice, while in a real film grain boundaries are often much faster.", "definitions": "The migration barrier is the highest saddle of the lowest path found on which the guest can travel without end, over the defect's lowest form. The pair has to travel as a whole, so the vacancy must also get round the guest, or leave it and come back. A binding energy is positive where the two attract. The activation energies are the highest saddle over the lone guest on its site, with and without the cost of making the vacancy, and hold at low temperature while few guests are paired. But where a vacancy costs less than the binding energy, most guests on these sites are paired in equilibrium, so the one with equilibrium vacancies counts from the pair, and equals the migration barrier. Clusters aren't allowed for. A guest that prefers another sort of site has to pay that difference too. A removed host atom goes to a reservoir at either of two limits. Each is where the host meets that pure element (hexagonal close-packed Ru; face-centred cubic Al) or, if that comes first, where the other element's vacancies cost nothing. Each method has its own limits, which are named as in r²SCAN. These are outer bounds, which ignore antisites, the host's other compounds and any that the guest would form. A relaxation volume is by how much the defect would swell a free crystal, and directions are on the conventional cell's three axes.", "known_errors": "Against measurements, the main method's activation energies with equilibrium vacancies, taken at a pure element's chemical potential or midway between the two and not at these records' narrower limits, were 51% off on average (2.25 eV, and at worst 101% too high, for Mo in MoSi₂) for 10 cases in TiC, ZrC, NbC, NiAl, MoSi₂, TiSi₂, CoSi₂ and TiN, and 9 were too high. That misses our mark for the values. The other functionals erred alike. The cell's size and the search's limits explain a part. The rest, which wasn't tested, is probably that real samples are off stoichiometry, and diffuse by clusters of defects or along boundaries. So diffusion in a real film may be many decades faster. The barrier wasn't checked apart from the other terms. In tests, a final mesh 1.6 times as dense moved 9 barriers by 0.01 eV on average (0.4% of their size, and 0.03 eV at most), and 21 vacancies' formation energies by 0.03 eV on average (1.4% of their size, and 0.13 eV at most). Cells of twice the size moved 14 barriers by 0.09 eV on average (3.0% of their size, and 0.39 eV at most), and 12 vacancies' formation energies by 0.07 eV on average (2.3% of their size, and 0.29 eV at most). VASP in our DFT code's place moved 7 barriers by 0.01 eV on average (0.3% of their size, and 0.02 eV at most), and 4 vacancies' formation energies by 0.01 eV on average (0.3% of their size, and 0.02 eV at most). The search can miss a lower path or form. Of 53 routes that a test searched again, twice as hard and with other potentials, 4 ended with a saddle or a resting form over 0.1 eV lower, and 2 with one that much higher, by up to 23% of the barrier. Binding energies are less sure in proportion. The denser mesh moved 7 of them by 0.03 eV on average (9% of their size, and 0.06 eV at most), and the larger cells moved 10 by 0.04 eV (10%, and 0.14 eV at most).", "doubts": ["Some of these results are doubtful; see the notes after them."], "host": {"name": "RuAl", "structure": "CsCl type", "space_group": "Pm-3m (221)", "r²SCAN lattice constants, Å": [2.983, 2.983, 2.983], "r²SCAN bulk modulus, GPa": 220, "supercell": "108 sites, at least 12.66 Å from their images", "formation energy, eV per atom": {"r²SCAN": -0.71, "PBEsol": -0.63, "RPBE": -0.63, "optB86b-vdW": -0.63}, "r²SCAN mean Bader charges, e": {"Ru": -2.12, "Al": 2.12}, "r²SCAN chemical potentials, in eV from the pure elements'": {"Ru-rich": {"Ru": 0.0, "Al": -1.42}, "Al-rich": {"Ru": -1.42, "Al": 0.0}}}, "values": {"migration barrier, eV": {"r²SCAN": 2.18, "PBEsol": 2.28, "RPBE": 2.0, "optB86b-vdW": 2.12}, "vacancy's formation energy, eV": {"against pure Ru": {"r²SCAN": 1.78, "PBEsol": 1.76, "RPBE": 1.62, "optB86b-vdW": 1.69}, "Ru-rich": {"r²SCAN": 1.78, "PBEsol": 1.76, "RPBE": 1.62, "optB86b-vdW": 1.69}, "Al-rich": {"r²SCAN": 0.35, "PBEsol": 0.51, "RPBE": 0.35, "optB86b-vdW": 0.44}}, "activation energy with equilibrium vacancies, eV": {"Ru-rich": {"r²SCAN": 3.82, "PBEsol": 3.9, "RPBE": 3.54, "optB86b-vdW": 3.71}, "Al-rich": {"r²SCAN": 2.39, "PBEsol": 2.64, "RPBE": 2.27, "optB86b-vdW": 2.45}}, "binding energy of the lowest pair, eV": {"r²SCAN": 0.14, "PBEsol": 0.15, "RPBE": 0.08, "optB86b-vdW": 0.11}, "activation energy at a fixed concentration of vacancies, eV": {"r²SCAN": 2.04, "PBEsol": 2.13, "RPBE": 1.92, "optB86b-vdW": 2.01}, "r²SCAN binding energy of a pair 5.17 Å apart, partly with the quicker settings, eV": 0.03, "the path's highest hop that moves the guest": {"in which": "the guest moves 3.07 Å", "its top over the lowest pair, eV": {"r²SCAN": 1.65, "PBEsol": 1.65, "RPBE": 1.49, "optB86b-vdW": 1.62}}, "directions": "That barrier is for travel in all three dimensions.", "agreement": "r²SCAN, PBEsol, RPBE and optB86b-vdW put the migration barrier from 2.00 to 2.28 eV, a spread of 13% of r²SCAN's value."}, "rates": {"about": "Each is log₁₀ of a rate in s⁻¹, as ν exp(−E/kT) with that functional's energy. ν is 3.4 THz, the frequency in a sine-shaped well of the limiting hop's r²SCAN height, length and mass. That leaves out the entropy and the number of equivalent hops, which can add two or more decades, and an error of 0.1 eV is 0.75 decades at 400 °C.", "one pair's passages over the highest saddle": {"100 °C": {"r²SCAN": -17.0, "PBEsol": -18.3, "RPBE": -14.5, "optB86b-vdW": -16.2}, "400 °C": {"r²SCAN": -3.8, "PBEsol": -4.6, "RPBE": -2.5, "optB86b-vdW": -3.4}, "800 °C": {"r²SCAN": 2.3, "PBEsol": 1.8, "RPBE": 3.1, "optB86b-vdW": 2.6}}}, "the lowest form, in r²SCAN": {"form": "The guest is on a site of Al, 0.12 Å from its centre. Empty or shared site: Ru (2.5 Å from the guest). An atom of Al (2.8 Å from the guest) stands on a site of Ru.", "guest's nearest atoms' distances, Å": {"Ru": [2.59, 2.6, 2.6, 2.65, 2.65, 2.69], "Al": [2.83, 2.93, 2.98, 2.98, 3.06, 3.06, 3.17]}, "guest's Bader charge, e": 1.47, "guest's Bader volume, Å³": 9.8, "guest's moment, μB": 0.0, "relaxation volume, Å³": 7.7, "atoms around the guest (x y z from it, Å)": "Ru 1.53 1.53 -1.42; Ru 1.54 -1.53 -1.44; Ru -1.53 1.54 -1.44; Ru 1.43 -1.52 1.63; Ru -1.52 1.43 1.63; Ru 1.52 1.52 1.62; Al -1.54 -1.54 1.82; Al 0.04 0.04 -2.93; Al 2.98 0.00 0.12; Al 0.00 2.98 0.12; Al 0.10 -3.06 0.06; Al -3.06 0.10 0.06; Al 0.09 0.09 3.17"}, "the highest saddle, in r²SCAN": {"on a hop in which": "an atom of Ru moves 2.95 Å", "that atom's nearest atoms' distances, Å": {"Al": [2.38, 2.38, 2.39, 2.39]}, "guest's nearest atoms' distances, Å": {"Al": [2.74, 2.74, 2.77, 2.77, 2.78, 2.78, 2.8, 2.8], "Ru": [2.85, 2.85, 2.91, 2.92, 2.93, 3.27]}, "guest's Bader charge, e": 1.42, "guest's Bader volume, Å³": 10.2, "guest's moment, μB": 0.0, "relaxation volume, Å³": 11.5, "atoms around the guest (x y z from it, Å)": "Al 1.58 -1.77 1.36; Al 1.58 1.77 1.36; Al -1.62 1.63 1.55; Al -1.62 -1.63 1.55; Al 1.58 1.61 -1.62; Al 1.58 -1.61 -1.62; Al -1.62 1.58 -1.64; Al -1.62 -1.58 -1.64; Ru -2.85 0.00 -0.01; Ru 2.85 0.00 -0.01; Ru -0.01 0.00 -2.91; Ru -0.05 2.92 -0.07; Ru -0.06 -2.92 -0.07; Ru 1.42 0.00 2.95"}, "path": {"about": "Energies here are r²SCAN's with the quicker settings, over form A, which is the lowest with the final ones. These hops can be repeated without end, and each round advances the guest by 2.11 Å along [1 0 1] on average.", "forms": {"A": {"energy, eV": 0.0, "form": "The guest is on a site of Al, 0.12 Å from its centre. Empty or shared site: Ru (2.5 Å from the guest). An atom of Al (2.8 Å from the guest) stands on a site of Ru."}, "B": {"energy, eV": 0.05, "form": "The guest is on a site of Ru, 0.04 Å from its centre. Empty site: Ru (3.0 Å from the guest)."}, "C": {"energy, eV": 0.14, "form": "The guest is on a site of Ru, 0.0 Å from its centre. Empty site: Ru (4.2 Å from the guest)."}}, "hops": [{"from": "B", "to": "C", "in which": "an atom of Ru moves 2.95 Å", "top, eV": 2.1}, {"from": "C", "to": "B", "in which": "an atom of Ru moves 2.95 Å", "top, eV": 2.1}, {"from": "B", "to": "B", "in which": "the guest moves 3.07 Å", "top, eV": 1.63}]}, "notes_on_the_results": {"doubts": ["A host atom's hop limits the path, and atoms can take wrong sites well under its top. Cycles with two host atoms on wrong sites weren't tried, so the barrier is an upper bound.", "The host's atoms are arranged otherwise in the lowest pair than round the lone vacancy. The other methods take r²SCAN's choice for each, which may itself make their binding energies differ."]}, "run_times": ["r²SCAN relaxation of the perfect supercell, in our DFT code (108 atoms): 33 s on 16 vCPUs (AMD EPYC).", "r²SCAN single points at the full cutoff, on the fine mesh with a search for lower electronic states, and on the coarse mesh, in our DFT code, 2 runs (107 to 108 atoms): 848 to 963 s each on 16 vCPUs (AMD EPYC).", "single points in PBEsol, RPBE, optB86b-vdW, in our DFT code, 2 runs (107 to 108 atoms): 70 to 76 s each on 8 vCPUs (AMD EPYC).", "relaxations of a reference crystal or molecule in each functional, in our DFT code, 8 runs (1 to 2 atoms): 5 to 20 s each on 8 vCPUs (AMD EPYC).", "a search for forms and paths with the learned potential PET-MAD-S 1.6, which only proposes structures (107 atoms): 698 s on 8 vCPUs (AMD EPYC).", "a stretch of the search for the lowest path, which is many r²SCAN relaxations and elastic bands, in our DFT code (107 atoms): 41 s on one H100.", "r²SCAN single points at the full cutoff, on the fine mesh with a search for lower electronic states, and on the coarse mesh, in our DFT code, 5 runs (107 to 108 atoms): 43 to 53 s each on one H100.", "single points in PBEsol, RPBE, optB86b-vdW, in our DFT code, 2 runs (107 to 108 atoms): 11 to 29 s each on one H100.", "a search for single sites' forms with the learned potential PET-MAD-S 1.6, which only proposes structures, 2 runs (107 to 108 atoms): 71 to 161 s each on 4 vCPUs (AMD EPYC).", "r²SCAN relaxations of one site, in our DFT code, 2 runs (107 to 108 atoms): 52 to 70 s each on 8 vCPUs (AMD EPYC)."]}